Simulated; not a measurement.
{"material": "amorphous SiO₂/largely crystalline HfO₂ with an oxide layer of 50% Mg and 50% Sr", "family": "dipole layers between amorphous silica and largely crystalline hafnia", "design": {"dopant": "Mg", "codopant": "Sr", "share": 50}, "added_cations_1e14_per_cm2": {"Mg": 3.63, "Sr": 3.63}, "method": "Learned potentials made this structure. NEP89 quenched the two films, and PET-MAD relaxed them, and then, with every mass set to 25 u, melted the middle of the stack at 5000 K, held it at 3200 K for 4.5 ps, cooled it to 1400 K in 9 ps and then to 100 K, and relaxed it. r²SCAN at 500 eV (PAW, Γ point, dipole correction) then relaxed it for up to 12 steps, towards 0.12 eV/Å. Atoms tagged 0 stayed where the potentials put them, and those tagged 2 moved as one body. The undoped stacks' and crystalline oxides' values were calculated beforehand in the DFT code, with the same PAW files. A threshold shift is the vacuum step of a blank, which is the same stack with a layer of HfO₂, less this stack's.", "check_against_measurements": "This method missed its check: for six elements, differences between mean shifts were 0.32 V off, where 0.25 was allowed and predicting no change gives 0.44. That supports a large change's direction, and not its size. The other quantities are unchecked. Measured with Sr alone, in other stacks: the most negative of five caps of unknown dose (Kirsch et al., Applied Physics Letters, 2008), whose shifts were 0.25 to 0.6 V in size (Sivasubramani et al., VLSI Symposium 2007).", "limits": "There is no silicon channel, gate metal or fixed charge, and the layer was put at the interface by hand. The potentials have no explicit long-range electrostatics. PET-MAD's energies favour large dipoles more than r²SCAN's do, so it probably exaggerates differences between layers. The slab's free faces can set its gap. The melt's height is fixed by an assumed volume for each oxide, which the added thickness mostly repeats.", "note": "This is one small glass. Its step scatters from glass to glass by 0.6 to 1.2 V, depending on the layer, so only the mean of many is a prediction. A state's shares are as the DFT code divides it among the atoms, and another division would give other shares.", "zero_of_the_shifts": "The blank only adds HfO₂ to HfO₂, which should shift nothing, yet its vacuum step lies 0.26 ± 0.05 V from that of the stack with no layer, for an unknown cause. So the zero of these shifts is unsure by about that much, and those from the blank were mostly more negative than the measured ones.", "threshold_shift_of_all_cells_V": {"mean": -0.717, "standard_error": 0.08, "cells": 128, "mean_from_the_stack_with_no_layer": -0.452}, "r2SCAN": {"vacuum_step_hafnia_less_silica_eV": -0.676, "slab_gap_eV": 4.066, "highest_filled_state_shares": {"Si": 0.03, "O": 0.95, "Hf": 0.0, "Sr": 0.01, "Mg": 0.02}, "lowest_empty_state_shares": {"Si": 0.11, "O": 0.62, "Hf": 0.08, "Sr": 0.12, "Mg": 0.07}, "threshold_shift_V": -0.59, "largest_force_left_eV_per_angstrom": 0.105, "dopants": {"Mg": {"effective_coordination_number": 4.2, "oxygen_bond_angstrom": 2.033, "share_of_its_oxygens_on_Si": 0.69, "share_of_its_oxygens_on_Hf": 0.38}, "Sr": {"effective_coordination_number": 5.11, "oxygen_bond_angstrom": 2.597, "share_of_its_oxygens_on_Si": 0.65, "share_of_its_oxygens_on_Hf": 0.57}}, "Si_O_Si_bridges": 39, "oxygens_on_one_Si": 18, "O_O_bonds": 0}, "structure_from_the_learned_potentials": {"cell_angstrom": [10.5, 10.5, 29.0], "elements": "Si O Si O O O O O O Si O O Si O O O Si O O O Si O O O Si O O O O O Si O Si Si Si Si Si Si O O O O O Si Si O O O Si O O Si O Si Si O O Si O Si O O O O Si O O O O O Si O O O O Hf O O O O Hf O O Hf O Hf Hf O O O O O Hf O Hf O Hf O Hf Hf Hf O Hf O Hf O Hf O Hf O O Hf O O Hf O Hf O O O O O O Hf Hf Hf Hf O O O O Hf O O O O O O O O O Hf O O Sr Mg O Mg O O Sr O Sr O Mg O O Sr O Mg", "tags": "1101011001111011100000001111101011110001110010010010100110011011100100011222211212221212111121121112121222112221121122111211122112222222111122121111111111111111", "positions_angstrom": [[1.159, 7.372, 12.748], [7.341, 0.337, 12.688], [9.562, 9.841, 6.717], [5.041, 9.872, 13.645], [8.583, 8.67, 6.109], [0.505, 5.168, 10.971], [1.435, 2.977, 12.573], [3.155, 3.699, 8.272], [9.185, 4.072, 6.012], [3.577, 6.695, 11.325], [3.859, 0.071, 10.168], [1.339, 0.274, 11.955], [6.586, 8.345, 9.707], [2.905, 9.26, 8.005], [5.066, 8.358, 9.166], [5.579, 3.154, 10.16], [3.697, 9.175, 9.423], [1.441, 1.63, 7.708], [7.373, 2.01, 6.192], [2.531, 6.176, 7.722], [7.741, 3.559, 6.643], [5.068, 5.57, 8.002], [2.299, 7.861, 5.782], [6.284, 1.317, 8.463], [2.034, 1.514, 12.862], [1.301, 2.846, 10.026], [9.397, 10.308, 11.013], [4.988, 6.674, 12.132], [6.886, 9.781, 10.375], [8.574, 0.166, 7.734], [6.628, 9.662, 13.652], [7.752, 3.458, 8.299], [6.604, 6.825, 12.266], [6.83, 2.565, 9.377], [5.258, 4.429, 15.965], [7.877, 0.313, 11.115], [7.122, 0.737, 7.207], [2.515, 6.272, 6.105], [0.587, 4.054, 7.728], [3.572, 1.478, 12.373], [4.348, 3.031, 16.008], [3.553, 5.63, 10.12], [2.121, 0.061, 5.804], [1.067, 1.28, 6.139], [8.315, 0.305, 16.057], [4.037, 5.784, 5.628], [10.129, 0.573, 5.805], [0.542, 8.255, 11.503], [3.575, 5.255, 8.556], [0.416, 9.106, 7.229], [1.98, 8.424, 13.723], [7.108, 8.424, 6.808], [0.001, 6.502, 13.479], [5.492, 5.781, 6.442], [1.964, 9.177, 6.679], [7.055, 7.205, 10.746], [7.555, 5.63, 12.776], [1.657, 3.068, 8.444], [7.347, 8.009, 8.368], [0.517, 3.625, 11.339], [6.895, 4.189, 15.793], [6.373, 9.893, 6.649], [3.23, 8.244, 10.789], [2.421, 6.371, 12.395], [0.043, 9.739, 12.003], [0.985, 2.749, 5.43], [1.237, 5.369, 5.556], [7.761, 1.811, 10.529], [6.233, 7.219, 6.176], [6.572, 4.59, 6.116], [0.334, 4.105, 6.127], [6.998, 8.118, 13.22], [9.302, 2.02, 17.953], [2.274, 8.33, 21.75], [0.511, 3.397, 23.565], [4.022, 7.217, 22.036], [5.768, 5.81, 21.551], [0.455, 1.795, 19.915], [9.528, 4.487, 17.513], [7.527, 0.59, 23.502], [5.934, 0.658, 19.439], [4.019, 3.401, 23.563], [0.517, 0.588, 23.507], [4.016, 1.966, 22.038], [7.474, 4.569, 19.033], [0.522, 7.214, 22.043], [9.236, 5.8, 19.19], [7.514, 3.4, 23.561], [7.571, 1.82, 19.93], [2.277, 9.604, 16.552], [2.709, 9.224, 19.084], [2.192, 4.317, 17.761], [9.265, 4.549, 23.138], [0.269, 9.936, 18.913], [5.708, 5.656, 19.381], [2.261, 0.553, 21.553], [9.131, 0.536, 19.39], [4.03, 6.903, 19.946], [7.679, 3.196, 17.48], [2.264, 4.549, 23.138], [2.098, 0.496, 19.45], [5.766, 3.081, 21.743], [1.126, 8.361, 17.922], [4.015, 5.84, 23.504], [0.512, 1.963, 22.036], [4.029, 8.649, 23.565], [7.28, 8.41, 18.454], [8.88, 7.296, 17.808], [5.768, 4.55, 23.132], [7.522, 8.649, 23.562], [5.773, 8.333, 21.741], [0.927, 9.699, 15.06], [0.585, 7.053, 19.61], [9.266, 5.809, 21.557], [2.313, 5.672, 19.383], [5.819, 7.127, 17.991], [9.276, 9.802, 23.134], [9.276, 8.331, 21.749], [5.878, 2.137, 18.013], [0.404, 7.93, 16.06], [7.502, 6.955, 19.95], [0.527, 8.646, 23.57], [5.148, 4.698, 17.599], [3.922, 3.061, 18.151], [0.505, 3.184, 18.28], [7.518, 1.965, 22.032], [5.775, 9.799, 23.133], [7.753, 1.788, 15.763], [4.008, 1.502, 19.791], [5.77, 0.557, 21.551], [7.514, 5.842, 23.51], [7.522, 7.216, 22.037], [4.019, 0.59, 23.506], [2.264, 3.077, 21.753], [9.271, 0.556, 21.546], [2.259, 5.805, 21.555], [2.217, 1.811, 17.903], [4.638, 5.549, 15.052], [7.558, 9.744, 19.924], [1.962, 0.93, 14.374], [0.516, 5.838, 23.515], [2.274, 9.799, 23.138], [8.071, 10.22, 17.575], [9.265, 3.084, 21.744], [4.062, 0.598, 15.703], [4.114, 1.966, 10.548], [10.0, 9.551, 13.489], [4.145, 8.153, 18.374], [9.883, 0.163, 15.843], [0.458, 4.546, 19.687], [7.616, 3.048, 13.454], [2.58, 6.93, 17.748], [8.812, 7.137, 15.183], [5.458, 9.662, 18.228], [3.596, 9.921, 12.181], [7.359, 9.76, 15.128], [9.513, 3.448, 12.01], [2.421, 6.179, 15.382], [3.976, 4.348, 19.716], [9.433, 5.502, 12.044]]}, "structure_after_r2SCAN": {"cell_angstrom": [10.5, 10.5, 29.0], "elements": "Si O Si O O O O O O Si O O Si O O O Si O O O Si O O O Si O O O O O Si O Si Si Si Si Si Si O O O O O Si Si O O O Si O O Si O Si Si O O Si O Si O O O O Si O O O O O Si O O O O Hf O O O O Hf O O Hf O Hf Hf O O O O O Hf O Hf O Hf O Hf Hf Hf O Hf O Hf O Hf O Hf O O Hf O O Hf O Hf O O O O O O Hf Hf Hf Hf O O O O Hf O O O O O O O O O Hf O O Sr Mg O Mg O O Sr O Sr O Mg O O Sr O Mg", "tags": "1101011001111011100000001111101011110001110010010010100110011011100100011222211212221212111121121112121222112221121122111211122112222222111122121111111111111111", "positions_angstrom": [[1.098, 7.626, 12.628], [7.313, 0.426, 12.589], [9.562, 9.841, 6.717], [4.961, 10.096, 13.556], [8.583, 8.67, 6.109], [0.453, 5.344, 10.832], [1.396, 3.24, 12.485], [3.155, 3.699, 8.272], [9.185, 4.072, 6.012], [3.516, 6.768, 11.286], [3.843, 0.14, 10.129], [1.328, 0.514, 11.809], [6.591, 8.409, 9.689], [2.905, 9.26, 8.005], [5.074, 8.423, 9.154], [5.519, 3.261, 10.04], [3.7, 9.227, 9.414], [1.441, 1.63, 7.708], [7.373, 2.01, 6.192], [2.531, 6.176, 7.722], [7.741, 3.559, 6.643], [5.068, 5.57, 8.002], [2.299, 7.861, 5.782], [6.284, 1.317, 8.463], [2.011, 1.78, 12.713], [1.247, 2.927, 10.002], [9.397, 10.524, 10.807], [4.949, 6.727, 12.035], [6.903, 9.861, 10.295], [8.574, 0.166, 7.734], [6.534, 9.822, 13.565], [7.752, 3.458, 8.299], [6.539, 6.938, 12.25], [6.781, 2.617, 9.338], [4.959, 4.94, 15.659], [7.858, 0.416, 11.04], [7.122, 0.737, 7.207], [2.515, 6.272, 6.105], [0.587, 4.054, 7.728], [3.547, 1.693, 12.243], [3.945, 3.615, 15.697], [3.496, 5.659, 10.112], [2.121, 0.061, 5.804], [1.067, 1.28, 6.139], [8.146, 0.718, 15.785], [4.037, 5.784, 5.628], [10.129, 0.573, 5.805], [0.536, 8.484, 11.339], [3.575, 5.255, 8.556], [0.416, 9.106, 7.229], [1.881, 8.72, 13.588], [7.108, 8.424, 6.808], [-0.078, 6.773, 13.352], [5.492, 5.781, 6.442], [1.964, 9.177, 6.679], [7.067, 7.302, 10.752], [7.519, 5.776, 12.77], [1.657, 3.068, 8.444], [7.347, 8.009, 8.368], [0.459, 3.812, 11.241], [6.572, 4.579, 15.547], [6.373, 9.893, 6.649], [3.204, 8.309, 10.734], [2.336, 6.564, 12.356], [0.037, 9.974, 11.811], [0.985, 2.749, 5.43], [1.237, 5.369, 5.556], [7.67, 1.938, 10.541], [6.233, 7.219, 6.176], [6.572, 4.59, 6.116], [0.334, 4.105, 6.127], [6.862, 8.256, 13.185], [8.949, 2.582, 17.616], [1.862, 8.971, 21.423], [0.099, 4.038, 23.238], [3.611, 7.857, 21.71], [5.356, 6.451, 21.224], [0.054, 2.426, 19.593], [9.136, 5.08, 17.172], [7.115, 1.231, 23.175], [5.525, 1.243, 19.125], [3.607, 4.042, 23.237], [0.105, 1.229, 23.181], [3.604, 2.606, 21.712], [7.086, 5.149, 18.732], [0.111, 7.855, 21.717], [8.817, 6.367, 18.898], [7.102, 4.04, 23.234], [7.167, 2.442, 19.532], [2.101, 10.02, 16.356], [2.37, 9.846, 18.877], [1.8, 4.919, 17.418], [8.853, 5.19, 22.812], [-0.074, 10.546, 18.65], [5.299, 6.281, 19.047], [1.849, 1.194, 21.227], [8.765, 1.121, 19.082], [3.655, 7.524, 19.63], [7.277, 3.685, 17.271], [1.853, 5.189, 22.812], [1.709, 1.119, 19.146], [5.354, 3.722, 21.417], [0.8, 8.933, 17.733], [3.603, 6.481, 23.178], [0.101, 2.604, 21.71], [3.617, 9.29, 23.238], [6.903, 8.998, 18.115], [8.472, 7.822, 17.522], [5.356, 5.191, 22.806], [7.11, 9.29, 23.236], [5.361, 8.974, 21.415], [0.748, 10.102, 14.854], [0.19, 7.664, 19.344], [8.854, 6.45, 21.231], [1.936, 6.243, 19.106], [5.416, 7.741, 17.652], [8.864, 10.442, 22.808], [8.864, 8.972, 21.423], [5.448, 2.657, 17.648], [0.086, 8.454, 15.896], [7.082, 7.566, 19.624], [0.115, 9.287, 23.244], [4.797, 5.26, 17.286], [3.512, 3.649, 17.808], [0.117, 3.786, 17.94], [7.106, 2.606, 21.706], [5.364, 10.439, 22.807], [7.379, 2.102, 15.475], [3.612, 2.131, 19.466], [5.358, 1.198, 21.224], [7.102, 6.483, 23.184], [7.11, 7.857, 21.711], [3.607, 1.231, 23.18], [1.852, 3.718, 21.426], [8.859, 1.197, 21.22], [1.847, 6.446, 21.228], [1.812, 2.406, 17.578], [4.45, 6.121, 14.762], [7.122, 10.358, 19.593], [1.923, 1.227, 14.22], [0.105, 6.479, 23.189], [1.862, 10.44, 22.812], [7.924, 10.702, 17.322], [8.853, 3.724, 21.418], [4.009, 1.016, 15.579], [4.094, 2.04, 10.424], [9.92, 9.821, 13.267], [3.749, 8.798, 18.01], [9.713, 0.737, 15.49], [0.061, 5.146, 19.354], [7.478, 3.24, 13.234], [2.224, 7.487, 17.524], [8.628, 7.3, 15.094], [5.109, 10.303, 17.806], [3.48, 10.082, 12.163], [7.295, 9.968, 15.01], [9.454, 3.636, 11.885], [2.202, 6.541, 15.273], [3.575, 4.951, 19.38], [9.396, 5.702, 11.949]]}, "run_times": ["melt and quench of 2 cells with the learned potential PET-MAD, 64 runs (160 atoms): 1,977 to 6,755 s each on 4 vCPUs (AMD EPYC, Intel Xeon).", "r²SCAN relaxation, 128 runs (160 atoms): 87 to 1,146 s each on 16 vCPUs (AMD EPYC, Intel Xeon).", "HSE06 single point, 4 runs (160 atoms): 406 to 487 s each on 16 vCPUs (AMD EPYC)."]}